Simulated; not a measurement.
{"formula": "AgPdF5", "space_group": "Immm", "property": "magnetic ordering temperature, exchange couplings and magnons", "method": {"name": "r²SCAN linear response, with a classical Monte Carlo", "program": "The DFT code and UppASD 6.0.2"}, "notes": ["These values belong to the calculated collinear order, which may well not be the real one, and another order would have others.", "The spins are turned slightly, with all the electrons free to relax, and the energy is mapped on E = −Σ J e·e over pairs of unit vectors, so a positive J favours parallel spins.", "The model leaves out anisotropy, which can hold a collinear order against a small gain.", "The Curie–Weiss temperature is much rougher than an ordering temperature, and can have the wrong sign where couplings compete.", "A coupling's neighbours are the number of such pairs that an atom of its first site has, on average.", "The remaining notes are on the crystal's structure and ground state.", "Without a U, r²SCAN can turn an insulating oxide or halide with moments into a metal.", "r²SCAN can give a metal moments that are too large, or that the real one lacks, and can choose the wrong order."], "caution": "Some of these results are doubtful; see the notes after them.", "values": {"curie_temperature_K": null, "mean_field_temperature_K": null, "curie_weiss_temperature_K": 125, "model_keeps_the_order": false, "magnon_bandwidth_meV": null, "mean_spins_with_what_they_induce_μB": {"Ag": 0.36}, "chief_couplings": [{"pair": "Ag–Ag", "distance_Å": 3.99, "neighbours": 2, "J_meV": 0.9}, {"pair": "Ag–Ag", "distance_Å": 5.57, "neighbours": 8, "J_meV": 0.38}, {"pair": "Ag–Ag", "distance_Å": 6.52, "neighbours": 2, "J_meV": 0.9}, {"pair": "Ag–Ag", "distance_Å": 7.93, "neighbours": 8, "J_meV": -0.31}, {"pair": "Ag–Ag", "distance_Å": 7.97, "neighbours": 2, "J_meV": -0.7}, {"pair": "Ag–Ag", "distance_Å": 8.12, "neighbours": 2, "J_meV": 16.4}, {"pair": "Ag–Ag", "distance_Å": 16.24, "neighbours": 2, "J_meV": -0.8}]}, "structure": {"cell": {"a": 3.987, "b": 6.517, "c": 8.118}, "sites": [["Ag", "2a", 0, 0, 0], ["Pd", "2c", 0.5, 0.5, 0], ["F", "2d", 0.5, 0, 0.5], ["F", "4h", 0, 0.2971, 0.5], ["F", "4i", 0, 0, 0.2595]], "relaxed_in": "r²SCAN", "starting_structure": "a calculated one from the Alexandria database"}, "ground_state": {"method": "r²SCAN", "program": "dft", "energy_above_hull_meV_per_atom": 22, "magnetic_order": "ferromagnetic", "kind_of_order_is_decided_in_this_method": false}, "notes_on_the_results": {"notes": ["An oxide or a halide without a gap is often a false metal, whose couplings can be far from the real crystal's.", "In this calculation it is a metal. Divalent silver is like divalent copper, for which KCuF₃ came out over four times too warm, and it has hardly been tested here.", "All of one atom's couplings add up to: Ag +32.4 meV. The model fades them out between 12 and 24 Å, and each sum is of the faded ones, though the chief couplings are given whole.", "Cooled in UppASD, the model ends in a spiral with a period of about 15 Å, 4.9 meV per spin below this order. That gain is 23.3% of the cooled state's energy. In that state the Ag–Ag pairs at 7.93 Å that are parallel in this order have a mean cosine of −0.76, and the Ag–Ag pairs at 11.24 Å that are parallel in this order have a mean cosine of −0.60.", "In a classical Monte Carlo (UppASD) the cooled state orders at 100 K, against 161 K in mean field. Since that state isn't the collinear order that was calculated, neither of its temperatures is given as a value. Couplings from small turns may not hold so far from the calculated order, so they suggest only that turning some spins would lower it. Moments this small change their size as they turn, which the model leaves out, so the temperatures may be wrong by a factor of two or more.", "The response is on a k-mesh of 1,080 points, with a smearing of 0.1 eV.", "A metal's distant couplings converge slowly. In our test on 142 metals of up to 16 atoms, by the force theorem, a k-mesh 1.5 times as fine, with the couplings faded out by 36 Å, changed the mean-field temperature by a median 1%. It changed those stiffnesses and magnon speeds that we would give as values by a median 3%, and one in ten by over 14%, and it reversed the order's stability against small turns in 9 of the metals.", "The remaining notes are on the crystal's structure and ground state.", "The magnetic order is undecided, since the lowest states are too close to rank with confidence."]}, "run_times": {"this_property": ["r²SCAN single point (7 atoms, 144 k-points, spin-polarised, light settings): 8 s on 4 vCPUs (AMD EPYC).", "r²SCAN single point with exchange couplings (7 atoms, 1,080 k-points, spin-polarised): 7.3 min on 8 vCPUs (Intel Xeon).", "UppASD, classical Heisenberg Monte Carlo temperature scan with the model's ground state (1 spin and 273 couplings per cell, supercells of some thousands of spins): 11 min on 2 vCPUs (AMD EPYC).", "Together these used 81 vCPU-minutes."]}}